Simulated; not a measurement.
{"formula": "LiAlCr4S8", "space_group": "F-43m", "property": "magnetic ground state among collinear orders", "method": {"name": "r²SCAN", "program": "dft", "known_error": "On insulators without a U in our tests, it told rightly whether a magnet has a net moment or is an antiferromagnet in 124 of 135, missed measured ordered moments by 0.4 μB on average, and gave an order to 9 of 22 that really have none. Its competing phases and elements may have used any of our builds. Put on one zero, their energies agreed within 0.13 meV per atom in nine of ten, but about one magnetic run in fifty ended in another state."}, "notes": ["The moments are spins alone, and a site's is that within a sphere whose radius is about 0.4 of its atom's shortest bond.", "A label such as S2 counts that element's sites, in the structure's order."], "caution": "Some of these results are doubtful; see the notes after them.", "structure": {"cell": {"a": 10.015}, "sites": [["Li", "4a", 0, 0, 0], ["Al", "4c", 0.25, 0.25, 0.25], ["Cr", "16e", 0.6285, 0.6285, 0.6285], ["S", "16e", 0.3818, 0.3818, 0.3818], ["S", "16e", 0.8638, 0.8638, 0.8638]], "relaxed_in": "r²SCAN", "starting_structure": "a calculated one, made by putting other elements into a structure from the Materials Project or the Crystallography Open Database and relaxing it with the learned potential PET-OMat"}, "values": {"magnetic_order": "antiferromagnetic", "kind_of_order_is_decided_in_this_method": true, "net_moment_μB_per_formula_unit": 0.0, "site_moments_μB": {"Cr": [2.74, -2.74], "S2": [0.09, -0.09]}, "list_of_orders": [{"order": "the ground state's order (spins opposed in none of the Cr–Cr pairs at 3.43 Å, 2/3 at 3.66 Å and 2/3 at 6.14 Å)", "energy_meV_per_magnetic_atom": -2.7}, {"order": "parallel spins", "energy_meV_per_magnetic_atom": 0}, {"order": "spins opposed in 2/3 of the Cr–Cr pairs at 3.43 Å, none at 3.66 Å and 2/3 at 6.14 Å", "energy_meV_per_magnetic_atom": 19.6}, {"order": "spins opposed in half of the Cr–Cr pairs at 3.43 Å, half at 3.66 Å and half at 6.14 Å", "energy_meV_per_magnetic_atom": 23}]}, "ground_state": {"method": "r²SCAN", "program": "dft", "energy_above_hull_meV_per_atom": 0}, "notes_on_the_results": {"notes": ["By their coarse meshes of k-points, the list's energies can be several meV off.", "Spins are parallel out to 3.44 Å, and opposed in 2/3 of the Cr–Cr pairs at 3.64 Å. The spins form (100) layers 2.6 Å apart, two up and two down.", "This is the lowest state found from seven collinear starts. The list's distances and energies, per Cr, are from rougher runs with fewer k-points, on the structure relaxed from parallel spins. With the two compared states relaxed and with the full k-points, this state lies 3.6 meV per Cr below parallel spins. The list leaves out further states, from +24 up.", "Without a U, the gap in r²SCAN of a compound with moments on an open d shell can be several times too narrow."]}}